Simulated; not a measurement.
{"formula": "La2Zn6Ge3", "space_group": "P-62m", "property": "surface energy and work function", "of": {"face": "(1 1 -2 1)", "terminations": ["Zn, with Ge at 0.34 Å beneath it as cut", "4 Zn, with Zn at 0.34 Å beneath it as cut"]}, "method": {"name": "r²SCAN on a slab", "program": "dft", "known_error": "In our r²SCAN tests, work functions were 0.2 eV too low on average and up to 0.7 (37 faces of 16 crystals), and five elements' mean surface energies within 21% of measurement; compounds' are untested."}, "notes": ["The surface stress is rough: in our test on one face of a metal, it went from 0.8 to 1.9 N/m with the mesh and the thickness.", "The cut breaks 13.3 La–Zn (3.27 to 3.44 Å), 8.0 La–Ge (3.17 Å), 8.0 Zn–Ge (2.53 to 2.62 Å) and 8.0 Zn–Zn (2.84 Å) bonds per nm², for the two new faces together.", "The slab's two sides differ, so its energy and stress are their means, and any pair of numbers is in the order of the terminations.", "The slab is bare and stoichiometric. A learned potential (PET-OMat) chose its cut and starting positions, from which r²SCAN relaxed it, with its middle held. A reconstruction may have been missed, and no other thickness was tried."], "values": {"mean_surface_energy_J_per_m2": 0.98, "work_function_eV": [4.2, 3.71], "mean_tensile_surface_stress_averaged_over_directions_N_per_m": 0.9, "outer_atoms_move_out_from_slab_middle_A": [{"Zn": -0.57}, {"Zn": {"least": -0.2, "greatest": 0.01}}]}, "structure": {"cell": {"a": 7.673, "c": 4.136}, "sites": [["La", "2c", "1/3", "2/3", 0], ["Zn", "3f", 0.1873, 0, 0], ["Zn", "3g", 0.7111, 0, 0.5], ["Ge", "3g", 0.377, 0, 0.5]], "relaxed_in": "r²SCAN", "starting_structure": "a measured one from the Crystallography Open Database", "slab": {"atoms": 44, "thickness_A": 11.3, "surface_cell": {"a": 8.72, "b": 8.72, "gamma": 99.3}}}, "ground_state": {"method": "r²SCAN", "program": "dft", "energy_above_hull_meV_per_atom": 0, "magnetic_order": "none"}, "notes_on_the_results": {"notes": ["Another cut of this face gives 1.02 J/m², as the mean of its two sides."]}, "run_times": {"this_property": ["The learned potential PET-OMat, first guess at the structure, which DFT may not use (11 atoms): 6 s on 4 vCPUs (Intel Xeon).", "The learned potential PET-OMat, screening and relaxations of candidate slabs, 3 runs (at most 112 atoms): from 24 s (1 face) to 5.5 min (11 faces) on 16 vCPUs (AMD EPYC), summing to 6.6 min.", "r²SCAN relaxation in a fixed cell, 4 runs (cell with vacuum): from 33 s (33 atoms, 25 k-points, 6 steps) to 9.1 min (88 atoms, 15 k-points, 8 steps) on 16 vCPUs (AMD EPYC), summing to 12 min.", "r²SCAN single point, 7 runs: from 37 s (33 atoms, 64 k-points, cell with vacuum) to 6.9 min (88 atoms, 28 k-points, cell with vacuum) on 16 vCPUs, summing to 15 min.", "r²SCAN single point (11 atoms, 1,024 k-points): 51 s on 4 vCPUs (AMD EPYC).", "Together these used 9.2 vCPU-hours.", "These runs were for 4 cuts of its faces together."]}}